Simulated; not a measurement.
{"formula": "CuAuS4", "space_group": "P2/c", "property": "Seebeck coefficient against doping and temperature", "of": {"carriers": "holes"}, "method": {"name": "Boltzmann equation at a constant relaxation time, on r²SCAN's bands with spin–orbit coupling", "program": "The DFT code and BoltzTraP2 26.3.1", "known_error": "In our tests on 18 doped crystals with gaps under 1 eV in r²SCAN, it missed 76 measured coefficients by 24 μV/K in the median, and nine in ten by under 100."}, "notes": ["BoltzTraP2 interpolated the bands from 525 k-points that symmetry leaves distinct, and misses further points near the edges by about 2 meV.", "Each mass is that of one parabolic band with as many holes and the same conductivity or Seebeck coefficient. Those are of the holes alone, and count the undoped crystal's own among them.", "The values without an axis are for grains of all orientations side by side. In so low a symmetry the axes are the conductivity's principal ones, which are found anew at each doping and temperature.", "While one sign of carrier conducts, the coefficient depends on how the relaxation time changes with energy, and not on its length. The second set of values has scattering in proportion to the density of states, which in doped crystals missed measurements by more, nearly always falling short, and sometimes had the wrong sign.", "Doping only moves the Fermi level in the static crystal's bands, which is crude at 10²¹ per cm³. Phonon drag and polarons are left out, and whether the crystal can be so doped or so heated isn't calculated.", "The remaining notes are on the crystal's structure and ground state.", "r²SCAN puts Cu's and Ag's filled d levels too high, so such a compound's gap is typically 0.6 to 1.1 eV too narrow, and can close."], "caution": "Some of these results are doubtful; see the notes after them.", "structure": {"cell": {"a": 7.634, "b": 4.256, "c": 8.41, "beta": 123.22}, "sites": [["Cu", "2e", 0, 0.0489, 0.25], ["Au", "2b", 0.5, 0.5, 0], ["S", "4g", 0.1952, 0.3904, 0.1919], ["S", "4g", 0.2803, 0.1353, 0.0341]], "relaxed_in": "r²SCAN", "starting_structure": "a calculated one from the Alexandria database"}, "values": {"net_doping_per_cm3": [1e+18, 1e+19, 1e+20, 1e+21], "seebeck_coefficient_microvolt_per_K": {"300 K": [320, 283, 127, 46], "600 K": [-37, 97, 207, 89], "900 K": [-24, 2, 169, 122]}, "seebeck_coefficient_with_scattering_by_density_of_states_microvolt_per_K": {"300 K": [190, 212, 76, 9], "600 K": [-1, 81, 132, 21], "900 K": [23, 37, 114, 40]}, "seebeck_coefficient_by_axis_microvolt_per_K": {"best conducting": {"300 K": [369, 285, 126, 49], "600 K": [-72, 123, 211, 94], "900 K": [-31, 4, 190, 127]}, "second": {"300 K": [226, 278, 131, 47], "600 K": [-27, 34, 205, 89], "900 K": [-39, -24, 132, 122]}, "third": {"300 K": [351, 285, 123, 37], "600 K": [27, 145, 198, 75], "900 K": [25, 49, 178, 107]}}, "conductivity_over_relaxation_time_1e18_per_ohm_m_s": {"300 K": [0.063, 0.48, 4.4, 38], "600 K": [0.95, 1.0, 4.3, 36], "900 K": [3.7, 3.7, 5.1, 33]}, "conductivity_over_relaxation_time_by_axis_1e18_per_ohm_m_s": {"best conducting": {"300 K": [0.089, 0.71, 6.6, 59], "600 K": [1.3, 1.4, 6.4, 57], "900 K": [5.2, 5.2, 7.6, 52]}, "second": {"300 K": [0.061, 0.41, 3.7, 33], "600 K": [1.0, 1.0, 3.7, 32], "900 K": [3.9, 3.8, 4.8, 29]}, "third": {"300 K": [0.04, 0.32, 2.9, 21], "600 K": [0.53, 0.61, 2.7, 20], "900 K": [1.9, 2.0, 3.0, 18]}}, "undoped_seebeck_coefficient_microvolt_per_K": {"300 K": -66, "600 K": -54, "900 K": -27}, "undoped_seebeck_coefficient_with_scattering_by_density_of_states_microvolt_per_K": {"300 K": -152, "600 K": -11, "900 K": 22}, "undoped_seebeck_coefficient_by_axis_microvolt_per_K": {"best conducting": {"300 K": -196, "600 K": -95, "900 K": -35}, "second": {"300 K": 89, "600 K": -34, "900 K": -41}, "third": {"300 K": 4, "600 K": 12, "900 K": 22}}, "undoped_conductivity_over_relaxation_time_1e18_per_ohm_m_s": {"300 K": 0.043, "600 K": 0.96, "900 K": 3.7}, "undoped_conductivity_over_relaxation_time_by_axis_1e18_per_ohm_m_s": {"best conducting": {"300 K": 0.063, "600 K": 1.3, "900 K": 5.2}, "second": {"300 K": 0.042, "600 K": 1.0, "900 K": 3.9}, "third": {"300 K": 0.025, "600 K": 0.53, "900 K": 1.9}}, "undoped_carriers_of_each_sign_per_cm3": {"300 K": 3.7e+17, "600 K": 1e+19, "900 K": 4.5e+19}, "fermi_level_below_the_valence_band_top_eV": {"300 K": [-0.07, -0.01, 0.08, 0.29], "600 K": [-0.09, -0.07, 0.04, 0.27], "900 K": [-0.09, -0.08, 0.0, 0.24]}, "conductivity_mass_in_electron_masses": {"300 K": [0.58, 0.59, 0.64, 0.74], "600 K": [0.65, 0.65, 0.67, 0.78], "900 K": [0.72, 0.72, 0.73, 0.86]}, "seebeck_mass_in_electron_masses": {"300 K": [0.88, 0.9, 1.0, 1.6], "600 K": [1.1, 1.1, 1.2, 1.6], "900 K": [1.3, 1.3, 1.3, 1.5]}, "highest_power_factor_over_relaxation_time_1e10_W_per_m_K2_s": {"300 K": 8.1, "600 K": 29, "900 K": 49}, "doping_at_that_power_factor_per_cm3": {"300 K": 1e+21, "600 K": 1e+21, "900 K": 9e+20}, "seebeck_coefficient_at_that_power_factor_microvolt_per_K": {"300 K": 46, "600 K": 89, "900 K": 126}, "with_a_coefficient_of_at_least_100_microvolt_per_K": {"highest_power_factor_over_relaxation_time_1e10_W_per_m_K2_s": {"300 K": 7.3, "600 K": 28}, "doping_at_that_power_factor_per_cm3": {"300 K": 2e+20, "600 K": 7e+20}, "seebeck_coefficient_at_that_power_factor_microvolt_per_K": {"300 K": 102, "600 K": 101}}, "gap_of_these_bands_eV": 0.19}, "ground_state": {"method": "r²SCAN", "program": "dft", "energy_above_hull_meV_per_atom": 37, "magnetic_order": "none"}, "notes_on_the_results": {"notes": ["The undoped crystal's own electrons and holes change the coefficient by 10 μV/K or more up to 10¹⁸ per cm³ at 300 K, up to 10¹⁹ at 600 K and up to 10²⁰ at 900 K, and the second set's often at heavier doping and lower temperature too. Those values, of which some even have their sign reversed, hang on the gap, and on giving electrons and holes the same relaxation time. r²SCAN usually makes a gap too narrow. HSE06 gives these bands a gap of 0.71 eV.", "The bands have a gap of 0.19 eV, against a gap of 0.17 eV without spin–orbit coupling.", "Within 0.3 eV of their top, the valence bands have maxima at a point near k = (0.02, 0.5, 0.42) (2 valleys). Here k is in the reciprocal axes of the conventional cell. Valleys with a barrier of under 15 meV between them count as one.", "The undoped values hang on the gap, and the coefficient above all on the assumption that electrons and holes have the same relaxation time. At 900 K the two sets disagree even in its sign, so the bands alone don't settle it.", "The highest power factor is sought among the dopings of 10¹⁷ to 10²¹ per cm³ that give the coefficient the carriers' own sign, and leave the Fermi level within 0.5 eV of the gap. At 300 and 600 K it is still rising at one of those limits. At 300 and 600 K its coefficient is under 100 μV/K in size, so the carriers' own conduction of heat would leave a poor thermoelectric."]}, "run_times": {"this_property": ["r²SCAN+SOC single point with band energies, 4 runs (12 atoms, 105 k-points): from 15 s (bands at 12 k-points) to 74 s (bands at 236 k-points) on 16 vCPUs (Intel Xeon), summing to 3.3 min.", "BoltzTraP2, band interpolation and Boltzmann transport (12 atoms, 7 bands, 525 irreducible k-points): 26 s on 4 vCPUs (AMD EPYC).", "BoltzTraP2, band interpolation and search for valleys (12 atoms, 7 bands, 525 irreducible k-points): 18 s on 4 vCPUs (AMD EPYC).", "Together these used 55 vCPU-minutes."]}}